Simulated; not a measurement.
{"formula": "Al2GeSe", "space_group": "I-42d", "property": "point defect", "of": {"defect": "V on Al's site"}, "method": {"name": "HSE06 supercell at one k-point, with the atoms held where r²SCAN left them after a search in PBEsol, and corrected for its size", "program": "VASP 6.6.1, with our DFT code for the band gap and the permittivities, and pydefect 0.10.1 for the correction", "known_error": "Twelve levels of V to Ni in five semiconductors, none an oxide or halide, lay 0.2 eV too near the valence band on average and up to 0.75."}, "notes": ["Charges from +2 to −2 were calculated, in a supercell of 48 atoms whose images lie 10.7 Å apart. There, at one mean-value k-point, away from Γ, VASP relaxed 28 defect structures with PBEsol, and then, with r²SCAN, the best at each charge that the defect held. A relaxation stops, often at its first step in the second functional, once it is predicted to gain under 4 meV more in the first or 8 meV in the second, and that gain is counted. One that runs out of steps may have up to 50 meV left. The size correction (after Kumagai and Oba) uses a static permittivity of 12.1 to 12.4 by axis.", "VASP then ran HSE06 on five of the defect's structures and on the perfect cell, with the atoms held. Those are the states that were stable in r²SCAN or might become so, with any other spin that lay lowest in PBEsol but that neither of the two could hold, and the hybrid hasn't tested any other charge. The valence-band top is the perfect cell's highest level, moved by r²SCAN's step from its k-point to the true top, and the gap of 1.8 eV is HSE06's by our DFT code.", "Where V has a partly filled d or f shell, its levels are less sure, since its structures and spins come from semilocal functionals, and a hybrid too can misplace such a shell.", "Only the nearest neighbours are listed, so longer bonds may be left out.", "The remaining notes are on the crystal's structure and ground state.", "The gap in r²SCAN is typically 20 to 30% too narrow, by our tests."], "values": {"host_band_gap_eV": 1.81, "stable_charges": [0, -1], "transition_levels": [{"charges": "0/-1", "above_valence_band_eV": 1.39, "below_conduction_band_eV": 0.42}]}, "structure": {"cell": {"a": 5.723, "c": 11.576}, "sites": [["Al", "8d", 0.2317, 0.25, 0.125], ["Ge", "4a", 0, 0, 0], ["Se", "4b", 0, 0, 0.5]], "relaxed_in": "r²SCAN", "starting_structure": "a calculated one from the Alexandria database"}, "ground_state": {"method": "r²SCAN", "program": "our DFT code", "energy_above_hull_meV_per_atom": 13, "magnetic_order": "none"}, "notes_on_the_results": {"notes": ["As the Fermi level rises through the gap, the defect's charge goes from 0 to −1. (0/−1) lies 1.39 eV above the valence-band top and 0.42 eV below the conduction-band bottom. No positive state was found to be stable in the gap (though the crossing (+1/0) lies only 0.03 eV inside the valence band).", "Counting from the valence-band top, the study from r²SCAN's energies, in the same gap, has (+1/0) at 0.19 eV; (0/−1) at 1.56 eV.", "At a charge of 0, with two unpaired electrons and 88% of the atoms' spin on one V, it has 2 Ge at 2.48 Å and 2 Se at 2.53 Å, where Al had 2 Ge at 2.43 Å and 2 Se at 2.55 Å. At a charge of −1, with three unpaired electrons and 94% of the atoms' spin on one V, it has 2 Se at 2.53 Å and 2 Ge at 2.54 Å, where Al had 2 Ge at 2.43 Å and 2 Se at 2.55 Å, and lies 0.6 Å off the site."]}, "run_times": {"this_property": ["Our DFT code, r²SCAN single point (8 atoms, 75 k-points): 6 s on 4 vCPUs (AMD EPYC).", "Our DFT code, HSE06 single point with band energies (8 atoms, 75 k-points, bands at 6 k-points): 67 s on 16 vCPUs (AMD EPYC).", "Our DFT code, r²SCAN single point with band energies (8 atoms, 5×5×5 k-mesh, bands at 4 k-points): 7 s on 4 vCPUs (AMD EPYC).", "Our DFT code, r²SCAN DFPT Γ-point phonons, permittivity and Born charges with their ground state (8 atoms, 75 k-points, further k-points of its own for the field's response): 32 s on 16 vCPUs (AMD EPYC).", "pydefect, finite-size charge corrections, 30 runs: 1 to 4 s each on 4 vCPUs, summing to 69 s.", "Its runs, timed or not, include those on the perfect crystal, and the semilocal search for the defect's structures."]}}